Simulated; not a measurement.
{"formula": "ErMo2SbO9", "space_group": "C2/c", "property": "relaxed structure and formation energy", "method": {"name": "r²SCAN", "program": "our DFT code", "known_error": "On compounds of trivalent lanthanides with 4f in the core in our tests, it missed measured volumes by 1.5% and five formation enthalpies by 0.1 eV per atom on average. Its competing phases and elements may have used any of our builds. Put on one zero, their energies agreed within 0.13 meV per atom in nine of ten, but about one magnetic run in fifty ended in another state."}, "notes": ["A learned potential took the relaxation's first steps, and DFT finished it. No distortion of lower symmetry was looked for, except any that an order of spins or orbitals brings, so the crystal may be unstable against one.", "The values with spin–orbit coupling rest on a further run, with no atom moved. All the others leave it out.", "The hull is built from a list of measured and predicted phases of these elements, in the same method. Most of those were relaxed by a learned potential and then loosely by DFT, which in a few left the potential's cell as it was.", "A label such as Er1 counts that element's sites, in the structure's order.", "Our list of phases has no other structure of this formula, so none was compared.", "Er is calculated as trivalent, with its 4f electrons held in the core, so their moment and levels are left out. Its PAW file is pslibrary's, regenerated with an added f projector that was set by agreement with VASP.", "Holding 4f in the core leaves false steps in formation energy from one lanthanide to the next. In our tests against measurement, and relative to La₂O₃, the sesquioxides in plain r²SCAN are bound too weakly by 0.4 eV for each Pr, 0.25 for Nd and 0.1 for Sm, and too strongly by up to 0.1 for Tb to Er and 0.2 for Tm. Gd's and Lu's, with 4f in the valence, are 0.15 and 0.2 too weak on that scale. The steps are smaller in alloys. The energy above the hull mostly cancels these steps. A frozen 4f shell overstates the lanthanides' contraction. In our r²SCAN tests against measured cells, insulators' volumes were typically 2% too large with Pr or Nd and 1 to 2% too small with Dy to Tm, against 0.5% too large with Y, La or Lu.", "The gap in r²SCAN is usually too narrow, but the 4f levels that are left out, above all Pr's and Tb's, can really lie inside a wide gap, and make the real one narrower still.", "Its values with spin–orbit coupling are our DFT code's without it, plus the changes that VASP finds in r²SCAN, since our DFT code can't add it with our PAW files that hold 4f electrons in the core."], "structure": {"cell": {"a": 12.85, "b": 14.012, "c": 10.65, "beta": 123.96}, "sites": [["Er", "4e", 0, 0.1262, 0.25], ["Er", "4e", 0, 0.6705, 0.25], ["Mo", "8f", 0.1529, 0.1069, 0.0263], ["Mo", "8f", 0.246, 0.1883, 0.695], ["Sb", "8f", 0.1353, 0.4812, 0.5337], ["O", "8f", 0.0183, 0.4411, 0.6017], ["O", "8f", 0.0812, 0.0137, 0.8983], ["O", "8f", 0.0824, 0.215, 0.9321], ["O", "8f", 0.116, 0.2629, 0.2705], ["O", "8f", 0.1321, 0.0886, 0.1751], ["O", "8f", 0.1399, 0.1658, 0.5021], ["O", "8f", 0.1781, 0.2701, 0.7541], ["O", "8f", 0.1867, 0.4085, 0.922], ["O", "8f", 0.2153, 0.4239, 0.2027]], "relaxed_in": "r²SCAN", "before_relaxation": {"source": "a calculated one from the Materials Project", "space_group": "C2/c", "cell": {"a": 13.021, "b": 14.259, "c": 10.793, "beta": 123.71}, "sites": [["Er", "4e", 0, 0.1261, 0.25], ["Er", "4e", 0, 0.6711, 0.25], ["Mo", "8f", 0.1526, 0.1069, 0.0257], ["Mo", "8f", 0.2462, 0.1877, 0.6936], ["Sb", "8f", 0.1349, 0.4825, 0.5343], ["O", "8f", 0.0178, 0.4407, 0.6016], ["O", "8f", 0.0805, 0.0139, 0.8975], ["O", "8f", 0.083, 0.215, 0.9312], ["O", "8f", 0.1155, 0.2627, 0.2713], ["O", "8f", 0.1314, 0.0892, 0.1753], ["O", "8f", 0.1415, 0.1634, 0.5006], ["O", "8f", 0.1758, 0.2688, 0.7505], ["O", "8f", 0.1861, 0.408, 0.9203], ["O", "8f", 0.2147, 0.4235, 0.2023]]}}, "values": {"formation_energy_eV_per_atom": -2.399, "energy_above_hull_meV_per_atom": 0, "band_gap_eV": 3.42, "gap_is_direct": false, "least_direct_gap_eV": 3.47, "density_g_per_cm3": 5.22, "volume_Å3_per_atom": 15.29, "magnetic_order_without_4f_moments": "none", "formation_energy_with_spin_orbit_eV_per_atom": -2.392, "band_gap_with_spin_orbit_eV": 3.42, "least_direct_gap_with_spin_orbit_eV": 3.47, "dimensions_of_bonding": 3, "is_polar": false, "nearest_neighbours_Å": {"Mo–O": 1.73, "Sb–O": 1.99, "Er–O": 2.27}, "neighbours": {"Er1 and Er2": "8 O at 2.27 to 2.41 Å", "Mo1 and Mo2": "4 O at 1.73 to 1.82 Å [MoO₄ tetrahedron, angles 99 to 115°]", "Sb": "4 O at 1.99 to 2.26 Å [SbO₄, all to one side, with angles of 73 to 148°]", "O1": "2 Sb at 1.99 and 2.08 Å (103° apart) and 1 Er at 2.33 Å", "O2, O3, O4, O5, O6 and O7": "1 Mo at 1.73 to 1.77 Å and 1 Er at 2.27 to 2.41 Å", "O8": "1 Mo at 1.82 Å, 1 Sb at 2.26 Å and 1 Er at 2.33 Å", "O9": "1 Mo at 1.82 Å and 1 Sb at 2.00 Å (Mo–O–Sb 161°)"}, "shortest_distances_of_other_pairs_Å": {"Sb–Sb": 3.18, "Mo–Sb": 3.59, "Er–Sb": 3.65, "Mo–Mo": 3.8, "Er–Mo": 3.81}, "lowest_mixture_of_other_formulas": [{"formula": "Er2Mo3O12", "space_group": "C2/c", "share_of_atoms": 0.654, "formation_energy_eV_per_atom": -2.748, "structure_is_by_analogy": true}, {"formula": "MoSb2O6", "space_group": "P-1", "share_of_atoms": 0.346, "formation_energy_eV_per_atom": -1.727, "structure_is_from": "the Materials Project"}], "energy_above_that_mixture_meV_per_atom": -4}, "notes_on_the_results": {"notes": ["Through its 8 O, Er1 shares corners with 8 Mo. Through its 8 O, Er2 shares edges with 2 Sb, and corners with 6 Mo and 2 Sb. Through its 4 O, Mo1 shares corners with 4 Er and 1 Sb. Through its 4 O, Mo2 shares corners with 3 Er and 1 Sb. Through its 4 O, Sb shares edges with 1 Er and 1 Sb, and corners with 1 Er and 2 Mo.", "The formation energy is relative to hcp Er (taken without spin, though weak 5d moments would lower that metal by about 20 meV per atom in r²SCAN with 4f frozen), bcc Mo, rhombohedral Sb and O₂ molecules.", "The relaxed crystal is itself among the listed phases, one from the Materials Project, and the Materials Project or the COD lists a sample in its space group.", "No moments survive from a start with parallel spins.", "The band gap is indirect, from Γ to a point near k = (0.42, 0, 0.07). At their nearest, the two edges' k-points lie 0.28 Å⁻¹ apart. The least direct gap lies at a point near k = (0.34, 0, 0.09). Here k is in the reciprocal axes of the conventional cell.", "In VASP's r²SCAN, the gap with spin–orbit coupling is 3.42 eV, against 3.42 eV without it."]}, "run_times": {"relaxation_and_ground_state": ["The learned potential PET-OMat, first guess at the structure, which DFT may not use (52 atoms): 23 s on 4 vCPUs (AMD EPYC).", "Our DFT code, r²SCAN single point, 2 runs (52 atoms): 20 s (18 k-points, spin-polarised) and 29 s (60 k-points) on 16 vCPUs (AMD EPYC).", "Our DFT code, r²SCAN relaxation (52 atoms, 18 k-points, 8 steps): 31 s on 16 vCPUs (AMD EPYC).", "Our DFT code, r²SCAN single point with band energies, 2 runs (52 atoms, 18 k-points): 13 s (bands at 16 k-points) and 47 s (bands at 59 k-points) on 16 vCPUs (AMD EPYC)."]}}